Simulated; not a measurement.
{"formula": "Sc2ZnIn3", "space_group": "Fmmm", "property": "relaxed structure and formation energy", "method": {"name": "r²SCAN", "program": "dft", "known_error": "On alloys and other crystals with few anions or none in our tests, it missed measured formation enthalpies by 0.05 eV per atom and volumes by 1.5% on average. Its competing phases and elements may have used any of our builds. Put on one zero, their energies agreed within 0.13 meV per atom in nine of ten, but about one magnetic run in fifty ended in another state."}, "notes": ["A learned potential took the relaxation's first steps, and DFT finished it. No distortion of lower symmetry was looked for, except any that an order of spins or orbitals brings, so the crystal may be unstable against one.", "The hull is built from a list of measured and predicted phases of these elements, in the same method. Most of those were relaxed by a learned potential and then loosely by DFT, which in a few left the potential's cell as it was.", "In our tests the cohesive energies of 22 transition metals missed by 0.4 eV per atom on average, and a compound carries its elements' errors in proportion.", "The states at the Fermi level are averaged over about 0.1 eV.", "A label such as Sc1 counts that element's sites, in the structure's order.", "The formation energy is relative to hcp Sc (ferromagnetic in r²SCAN, unlike the real metal; the moments lower that metal by about 40 meV per Sc atom), hcp Zn and tetragonal In.", "Our list of phases has no other structure of this formula, so none was compared."], "values": {"formation_energy_eV_per_atom": -0.412, "energy_above_hull_meV_per_atom": 62, "cohesive_energy_eV_per_atom": 3.2, "band_gap_eV": 0.0, "states_at_fermi_level_per_eV_per_atom": 0.46, "unenhanced_sommerfeld_coefficient_mJ_per_K2_per_mol_of_atoms": 1.09, "density_g_per_cm3": 6.51, "volume_Å3_per_atom": 21.25, "magnetic_order": "none", "dimensions_of_bonding": 3, "is_polar": false, "nearest_neighbours_Å": {"Zn–In": 2.62, "Sc–In": 3.14}, "neighbours": {"Sc1": "8 In (4 at 3.14 and 4 at 3.15 Å), 4 Zn at 3.18 Å and 2 Sc at 3.32 Å", "Sc2": "10 In (4 at 3.15, 4 at 3.26 and 2 at 3.27 Å), 2 Zn at 3.19 Å and 2 Sc at 3.32 and 3.33 Å", "Zn": "5 In (1 at 2.62, 2 at 2.63 and 2 at 3.32 Å) and 6 Sc (4 at 3.18 and 2 at 3.19 Å)", "In1": "3 Zn (1 at 2.62 and 2 at 3.32 Å), 2 In at 2.81 Å and 6 Sc (4 at 3.15 and 2 at 3.27 Å)", "In2": "1 Zn at 2.63 Å, 4 In (1 at 2.81, 1 at 2.82 and 2 at 3.33 Å) and 6 Sc (2 at 3.14, 2 at 3.15 and 2 at 3.26 Å)"}, "lowest_mixture_of_other_formulas": [{"formula": "ScIn2", "space_group": "Cmmm", "share_of_atoms": 0.5, "formation_energy_eV_per_atom": -0.467, "structure_is_from": "the Materials Project"}, {"formula": "ScZnIn", "space_group": "P6_3mc", "share_of_atoms": 0.5, "formation_energy_eV_per_atom": -0.479, "structure_is_from": "OQMD"}], "energy_above_that_mixture_meV_per_atom": 62}, "structure": {"cell": {"a": 6.644, "b": 9.416, "c": 16.302}, "sites": [["Sc", "8f", 0.25, 0.25, 0.25], ["Sc", "8g", 0.2503, 0, 0], ["Zn", "8i", 0, 0, 0.3331], ["In", "8i", 0, 0, 0.1724], ["In", "16m", 0, 0.2419, 0.4137]], "relaxed_in": "r²SCAN", "before_relaxation": {"source": "a guess, made by putting other elements into a known structure and scaling its cell", "space_group": "Fmmm", "cell": {"a": 6.67, "b": 9.272, "c": 16.064}, "sites": [["Sc", "8f", 0.25, 0.25, 0.25], ["Sc", "8g", 0.249, 0, 0], ["Zn", "8i", 0, 0, 0.333], ["In", "8i", 0, 0, 0.1689], ["In", "16m", 0, 0.2471, 0.4156]]}}, "notes_on_the_results": {"notes": ["No lower state came from starting with parallel or opposed spins."]}, "run_times": {"relaxation_and_ground_state": ["The learned potential PET-MAD, first guess at the structure, which DFT may not use (12 atoms): 11 s on 4 vCPUs (Intel Xeon).", "r²SCAN single point, 7 runs (12 atoms): from 11 s (144 k-points, light settings) to 24 s (144 k-points, spin-polarised, light settings) on 4 vCPUs (AMD EPYC), summing to 2.1 min.", "r²SCAN single point, 5 runs: from 10 s (12 atoms, 351 k-points) to 29 s (24 atoms, 96 k-points, spin-polarised, light settings) on 16 vCPUs (AMD EPYC), summing to 97 s.", "r²SCAN relaxation (12 atoms, 189 k-points, 5 steps): 11 s on 16 vCPUs (AMD EPYC).", "r²SCAN single point with band energies (12 atoms, 189 k-points, bands at 152 k-points): 16 s on 16 vCPUs (AMD EPYC).", "Together these used 42 vCPU-minutes."]}}